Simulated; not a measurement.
{"formula": "CuMgInTe3", "space_group": "Cm", "property": "surface energy and band edges", "of": {"face": "(0 0 1)", "terminations": ["half a plane of Cu, with Te at 1.16 Å beneath it as cut", "half a plane of Cu, with Te at 0.49 Å beneath it as cut"]}, "method": {"name": "r²SCAN+rVV10 on a slab", "program": "dft"}, "notes": ["The cut leaves half of one plane on each side, and a face that ends in a whole plane can have very different values.", "The cut breaks 6.1 Cu–Te (2.57 to 2.60 Å) and 3.1 Mg–Te (2.82 Å) bonds per nm², for the two new faces together.", "The slab's two sides differ, so its energy and stress are their means, and any pair of numbers is in the order of the terminations.", "The slab is bare and stoichiometric. A learned potential (PET-OMat) chose its cut.", "The values leave out spin–orbit coupling.", "The remaining notes are on the crystal's structure and ground state.", "r²SCAN+rVV10 puts Cu's and Ag's filled d levels too high, so such a compound's gap is typically 0.6 to 1.1 eV too narrow, and can close.", "With spin–orbit coupling a gap in r²SCAN+rVV10 is usually too narrow, so it needn't be nearer the real one than the gap without."], "caution": "Some of these results are doubtful; see the notes after them.", "structure": {"cell": {"a": 14.748, "b": 4.443, "c": 6.277, "beta": 115.18}, "sites": [["Cu", "2a", 0, 0, 0], ["Mg", "2a", 0.3384, 0, 0.3245], ["In", "2a", 0.6631, 0, 0.6373], ["Te", "2a", 0.1572, 0, 0.9131], ["Te", "2a", 0.4985, 0, 0.2042], ["Te", "2a", 0.8448, 0, 0.5957]], "relaxed_in": "r²SCAN+rVV10", "starting_structure": "a calculated one, made by putting other elements into a structure from the Materials Project or the Crystallography Open Database and relaxing it with the learned potential PET-OMat", "slab": {"atoms": 48, "thickness_A": 22.7, "surface_cell": {"a": 7.7, "b": 8.89, "gamma": 106.8}}}, "values": {"mean_surface_energy_J_per_m2": null, "ionisation_energy_eV": null, "electron_affinity_eV": null}, "ground_state": {"method": "r²SCAN+rVV10", "program": "dft", "energy_above_hull_meV_per_atom": 27, "magnetic_order": "none"}, "notes_on_the_results": {"notes": ["As cut, the slab seems to have an electric field inside, from a polar cut or from charge that passes between its sides, and it wasn't relaxed. Another termination of this face needn't have one. Such a field tilts a slab's levels, and makes its energy depend on its thickness. So its figures are unreliable, and none is given as a value."], "on_the_method": {"known_error": "None applies, since it gives no value."}}, "run_times": {"this_property": ["The learned potential PET-OMat, first guess at the structure, which DFT may not use (6 atoms): 10 s on 4 vCPUs (AMD EPYC).", "The learned potential PET-OMat, screening and relaxations of candidate slabs, 5 runs (at most 128 atoms): from 32 s (1 face) to 5.6 min (15 faces) on 16 vCPUs (AMD EPYC), summing to 9.0 min.", "r²SCAN+rVV10 relaxation in a fixed cell (30 atoms, 8 k-points, cell with vacuum, 5 steps): 4.3 min on 4 vCPUs (Intel Xeon).", "r²SCAN+rVV10 relaxation in a fixed cell (48 atoms, 8 k-points, cell with vacuum, 6 steps): 2.0 min on 16 vCPUs (AMD EPYC).", "r²SCAN+rVV10 single point, 6 runs: from 25 s (6 atoms, 168 k-points) to 3.6 min (6 atoms, 1,170 k-points) on 4 vCPUs, summing to 6.8 min.", "r²SCAN+rVV10 single point, 24 runs: from 13 s (12 atoms, 96 k-points) to 7.0 min (72 atoms, 40 k-points, cell with vacuum) on 16 vCPUs (AMD EPYC), summing to 41 min.", "r²SCAN+rVV10 single point with band energies (48 atoms, 15 k-points, bands at 17 k-points, cell with vacuum): 2.6 min on 16 vCPUs (AMD EPYC).", "r²SCAN+rVV10 single point with band energies, 2 runs (6 atoms, bands at 1 k-point): 10 s (72 k-points) and 13 s (135 k-points) on 4 vCPUs (AMD EPYC).", "HSE06 single point with band energies (6 atoms, 72 k-points, bands at 3 k-points): 27 s on 16 vCPUs (Intel Xeon).", "HSE06 single point (30 atoms, 6 k-points, cell with vacuum): 23 min on 16 vCPUs (AMD EPYC).", "Together these used 22 vCPU-hours.", "These runs were for 8 cuts of its faces together."]}}